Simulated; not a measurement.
{"formula": "Cr2S3", "space_group": "P2_1/m", "property": "orbital make-up of the electronic states", "method": {"name": "r²SCAN, with Löwdin's projections of the states", "program": "our DFT code", "known_error": "In our tests on 61 crystals, our DFT code and VASP agreed within 0.05 eV on a centre and 1 point on a share nine times in ten, but another choice of orbitals often changes a share by 10 to 60% of itself, and typically moves a centre by 0.1 eV, or by 0.3 for an early metal's d and 0.7 for a metal's p."}, "notes": ["Our DFT code projects the states on free atoms' orbitals, made orthogonal by Löwdin's method, and our own script averages over energy, so counts and shares are approximate.", "A shell's centre is the mean energy of the middle 80% of its filled states, over all its element's atoms, and its marks are the means around their 10% and 90% points. Its count includes its share of the bonds, so a formally empty shell has one too.", "Energies are from the valence-band top, and states are counted down to −17 eV. A shell may have gaps between its marks, so its centre is a mean and needn't be a level. Weight in a distant band can pull a mark far out, and the centre too.", "The shares of the highest filled and the lowest empty state are means over any states that are degenerate with them. Those within 0.3 eV can differ, since a flatter band nearby can outweigh that state.", "The rest of the states lies in shells that aren't named, such as most elements' outer s, or in no orbital, as between the atoms. Most metals' empty p shells aren't projected on, so their neighbours' counts and shares take in part of that weight.", "The remaining notes are on the crystal's structure and ground state.", "r²SCAN can choose the wrong magnetic order, or give one to a crystal that really has none."], "caution": "The crystal's structure or ground state is in some doubt; see the notes after the results.", "structure": {"cell": {"a": 6.011, "b": 3.449, "c": 8.68, "beta": 102.9}, "sites": [["Cr", "2e", 0.1369, 0.25, 0.1595], ["Cr", "2e", 0.2728, 0.25, 0.5109], ["S", "2e", 0.5232, 0.25, 0.334], ["S", "2e", 0.7715, 0.25, 0.9963], ["S", "2e", 0.962, 0.25, 0.652]], "relaxed_in": "r²SCAN", "starting_structure": "a calculated one from the Alexandria database"}, "values": {"filled_shells": {"Cr 3d": {"electrons_per_atom": 4.7, "centre_eV": -2.31, "lower_mark_eV": -5.6, "upper_mark_eV": -0.7}, "S 3p": {"electrons_per_atom": 4.6, "centre_eV": -3.17, "lower_mark_eV": -5.3, "upper_mark_eV": -0.9}}, "shares_within_0.3_eV_of_the_valence_band_top_percent": {"S 3p": 54, "Cr 3d": 42, "the rest": 4}, "shares_within_0.3_eV_of_the_conduction_band_bottom_percent": {"Cr 3d": 70, "S 3p": 21, "the rest": 9}, "shares_of_the_highest_filled_state_percent": {"S 3p": 61, "Cr 3d": 35, "the rest": 3}, "shares_of_the_lowest_empty_state_percent": {"Cr 3d": 75, "S 3p": 17, "the rest": 8}}, "ground_state": {"method": "r²SCAN", "program": "our DFT code", "energy_above_hull_meV_per_atom": 13, "magnetic_order": "antiferromagnetic"}, "notes_on_the_results": {"notes": ["The remaining notes are on the crystal's structure and ground state.", "The crystal lies 13 meV per atom above another structure of this formula, a measured one (COD 9007441) in space group R-3.", "Against the structure on which the magnetic orders were first compared, the lowest one's relaxation strains the crystal by up to 1.2% and shifts atoms by up to 0.08 Å.", "Without a U, the gap in r²SCAN of a compound with moments on an open d shell can be several times too narrow."]}, "run_times": {"this_property": ["Our DFT code, r²SCAN single point with density of states (20 atoms, 63 k-points, 560-point k-mesh for the density of states, spin-polarised): 37 s on 16 vCPUs (AMD EPYC)."]}}